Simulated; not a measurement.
{"formula": "La2Al3Ge4", "space_group": "Cmce", "property": "surface energy and work function", "of": {"face": "(0 0 1)", "terminations": ["Al, with Ge at 0.42 Å beneath it as cut", "Ge, with La at 0.24 Å beneath it as cut"]}, "method": {"name": "r²SCAN on a slab", "program": "dft", "known_error": "In our r²SCAN tests, work functions were 0.2 eV too low on average and up to 0.7 (37 faces of 16 crystals), and five elements' mean surface energies within 21% of measurement; compounds' are untested."}, "notes": ["The surface stress is rough: in our test on one face of a metal, it went from 0.8 to 1.9 N/m with the mesh and the thickness.", "The cut breaks 14.9 Al–Ge (2.64 to 2.91 Å), 12.8 La–Al (3.45 to 3.60 Å), 12.8 La–Ge (3.20 to 3.23 Å) and 2.1 La–La (3.69 Å) bonds per nm², for the two new faces together.", "The slab's two sides differ, so its energy and stress are their means, and any pair of numbers is in the order of the terminations.", "The slab is bare and stoichiometric. A learned potential (PET-OMat) chose its cut and starting positions, from which r²SCAN relaxed it, with its middle held. A reconstruction may have been missed, and no other thickness was tried."], "caution": "Some of these results are doubtful; see the notes after them.", "structure": {"cell": {"a": 6.177, "b": 15.17, "c": 8.002}, "sites": [["La", "8f", 0, 0.1136, 0.4169], ["Al", "4a", 0, 0, 0], ["Al", "8e", 0.25, 0.2843, 0.25], ["Ge", "8e", 0.25, 0.4505, 0.25], ["Ge", "8f", 0, 0.1878, 0.053]], "relaxed_in": "r²SCAN", "starting_structure": "a calculated one from the Materials Project", "slab": {"atoms": 36, "thickness_A": 16.0, "surface_cell": {"a": 6.18, "b": 8.19, "gamma": 112.2}}}, "values": {"mean_surface_energy_J_per_m2": 0.87, "work_function_eV": [4.0, 3.67], "mean_tensile_surface_stress_averaged_over_directions_N_per_m": 1.5, "outer_atoms_move_out_from_slab_middle_A": [{"Al": -0.11}, {"Ge": -0.07}]}, "ground_state": {"method": "r²SCAN", "program": "dft", "energy_above_hull_meV_per_atom": 41, "magnetic_order": "none"}, "notes_on_the_results": {"notes": ["The final run, on a finer mesh than the relaxation's, leaves forces of up to 0.11 eV/Å, so the moves are rough.", "Another cut of this face gives 0.85 J/m²."]}, "run_times": {"this_property": ["The learned potential PET-OMat, first guess at the structure, which DFT may not use (18 atoms): 8 s on 4 vCPUs (AMD EPYC).", "The learned potential PET-OMat, screening and relaxations of candidate slabs, 3 runs (at most 112 atoms): from 70 s (1 face) to 5.0 min (14 faces) on 16 vCPUs, summing to 7.9 min.", "r²SCAN relaxation in a fixed cell, 5 runs (cell with vacuum): from 39 s (36 atoms, 30 k-points, 5 steps) to 2.5 min (90 atoms, 12 k-points, 6 steps) on 16 vCPUs (AMD EPYC), summing to 7.8 min.", "r²SCAN single point, 9 runs: from 24 s (18 atoms, 567 k-points) to 2.5 min (90 atoms, 24 k-points, cell with vacuum) on 16 vCPUs (AMD EPYC), summing to 11 min.", "Together these used 7.0 vCPU-hours.", "These runs were for 5 cuts of its faces together."]}}